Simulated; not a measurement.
{"material": "amorphous Zr₅₁Hf₂₆Ta₂₃ oxide", "family": "amorphous high-κ oxides", "design": {"base": "Zr", "second": "Ta", "second_percent": 23, "third": "Hf", "third_percent": 26, "fourth": null, "fourth_percent": 0, "nitrogen": 0}, "nominal_atomic_percent": {"Hf": 8.35, "O": 67.9, "Ta": 7.38, "Zr": 16.37}, "method": "One cell of this glass, which learned potentials quenched from the melt and DFT then relaxed. One cell's values scatter about the glass's. Springs kept the hot anions from pairing. So fast a quench leaves more disorder than a real glass has, and the composition may really crystallise or unmix. VASP then calculated the cells in r²SCAN+rVV10 at one k-point, without spin. A cell counts as relaxed if no force is over 0.15 eV/Å. A learned potential proposes how the ions follow a strain or a field, and directions in which it slides are pinned. That can leave one cell's modulus a fifth too high. The moduli are Voigt's averages, an upper bound. Neighbours are counted within 1.32 times the cation's usual distance to its three nearest anions, and their means are over the cations. The mean bond length averages each kind of bond's median. The formation energy is from the elements' crystals and molecules, whose runs had their own cutoff and k-meshes, with no correction. The electrons' responses are plain r²SCAN's. The spectrum is of independent electrons on a finer mesh, with the empty bands raised by HSE06's shift. Tauc's line is fitted where α is 30,000 to 200,000 per cm, and no gap is given where it ends well below the cells' lowest transitions. The index is at 633 nm, from ε∞ in a finite field, with that spectrum's dispersion.", "check_against_measurements": {"summary": "Against measurements on dense films and bulk glasses of oxides and oxynitrides, this method's mean error, and its root-mean-square error in a change, were: density 1% low and 5% (45 cases); Young's modulus 18% low and 21% (29 cases); index 1% high and 3% (34 cases); dielectric constant κ 3% low and 37% (76 cases); Tauc gap 13% low and 23% (31 cases, and 1 with no value). Over amorphous materials of all sorts, they were 1% high and 2% for 50 bond lengths, and 1% high and 13% for 53 coordination numbers. No formation energy or thermal conductivity was compared.", "properties": {"density": {"bar": "met", "least_change_taken_as_resolved": "12%"}, "Young's modulus": {"bar": "missed, with an error in a change of 21% (23% among films), against a bar of 11% and 64% for predicting no change", "least_change_taken_as_resolved": "26%"}, "refractive index": {"bar": "missed, with an error in a change of 4.1% among films, against a bar of 3.5% and 19% for predicting no change", "least_change_taken_as_resolved": "7%"}, "dielectric constant κ": {"bar": "missed, with an error in a change of 37% (45% among films), against a bar of 15% and 90% for predicting no change", "least_change_taken_as_resolved": "57%"}, "Tauc gap": {"bar": "missed, with an error in a change of 23%, against a bar of 9% and 39% for predicting no change", "least_change_taken_as_resolved": "26%"}, "mean bond length": {"bar": "missed, with an error in a change of 2.7% among films, against a bar of 2% and 22% for predicting no change", "least_change_taken_as_resolved": "4%"}, "mean coordination number": {"bar": "missed, with an error in a change of 13% (15% among films), against a bar of 10% and 69% for predicting no change", "least_change_taken_as_resolved": "17%"}}}, "known_limit": "In the comparison with measurements, five of nine films with much La or Zr had a calculated κ of 1.6 to 1.8 times the measured one, though two of LaLuO₃ had a third too little. So a rise in κ that comes from adding either may not be real.", "atoms_in_the_cell": {"Hf": 8, "O": 68, "Ta": 8, "Zr": 16}, "density_g_per_cm3": 7.387, "mean_coordination": 6.406, "mean_bond_length_angstrom": 2.091, "formation_energy_ev_per_atom": -3.52, "static_dielectric_constant": 23.545, "refractive_index": 2.188, "tauc_gap_ev": 4.908, "electronic_dielectric_constant": 4.617, "hse06_gap_between_levels_at_gamma_ev": 4.756, "failures": ["It gave no elastic constants. They came out unstable, which this method's noise can cause."], "structure_from_the_learned_potential": {"cubic_cell_side_angstrom": 10.719, "positions_angstrom": {"Hf": [[2.415, 4.887, 10.717], [8.31, 1.719, 2.272], [4.255, 7.828, 5.909], [2.454, 7.554, 8.894], [10.054, 4.081, 10.656], [6.698, 3.951, 4.74], [1.642, 2.828, 7.833], [9.531, 1.486, 5.969]], "O": [[9.942, 2.187, 9.931], [5.595, 5.516, 4.063], [8.903, 0.93, 4.027], [6.372, 10.029, 9.138], [0.637, 7.615, 8.022], [3.654, 8.063, 1.941], [9.287, 10.131, 6.062], [7.136, 1.319, 0.567], [0.591, 10.248, 4.273], [3.122, 10.449, 1.937], [2.351, 4.232, 3.593], [2.307, 2.588, 5.706], [9.022, 10.259, 9.905], [6.071, 2.838, 8.766], [2.215, 8.358, 5.798], [6.457, 7.49, 6.047], [0.619, 5.144, 1.316], [10.671, 2.877, 4.459], [10.346, 7.938, 5.211], [8.545, 10.332, 1.877], [1.647, 1.772, 2.905], [10.553, 3.136, 7.027], [6.256, 6.756, 1.951], [0.795, 0.759, 6.431], [3.542, 5.926, 9.294], [8.341, 8.087, 7.724], [5.874, 9.626, 1.362], [5.824, 4.642, 0.006], [4.338, 0.88, 10.249], [3.965, 8.404, 7.878], [10.594, 8.55, 0.454], [6.55, 6.248, 8.795], [8.667, 1.403, 7.767], [8.851, 7.744, 2.865], [7.101, 3.048, 3.062], [1.586, 3.14, 0.935], [3.361, 0.133, 4.701], [1.319, 5.319, 5.892], [10.606, 5.385, 3.699], [4.332, 2.298, 1.69], [4.239, 5.971, 6.656], [6.507, 4.571, 6.921], [2.819, 9.306, 9.913], [3.331, 3.846, 7.461], [0.955, 0.15, 0.701], [5.27, 9.712, 6.255], [3.286, 6.537, 4.314], [5.604, 0.423, 3.73], [8.071, 5.696, 5.007], [4.985, 2.922, 5.241], [7.792, 8.097, 10.67], [3.678, 3.426, 10.009], [6.841, 0.876, 6.103], [1.701, 1.372, 9.208], [0.976, 4.25, 9.306], [9.688, 6.317, 10.156], [1.002, 7.775, 2.643], [1.877, 7.012, 0.041], [8.668, 5.346, 1.447], [7.587, 9.098, 4.572], [0.208, 9.91, 8.471], [8.349, 3.203, 5.772], [5.15, 8.27, 3.92], [9.085, 5.314, 7.377], [4.069, 0.992, 7.302], [3.656, 5.295, 1.574], [9.805, 2.916, 1.751], [8.256, 4.177, 9.779]], "Ta": [[1.755, 1.078, 4.642], [4.452, 6.486, 2.65], [0.799, 3.647, 2.789], [5.034, 0.976, 5.637], [0.044, 0.548, 9.835], [7.506, 6.308, 7.182], [7.395, 9.973, 0.143], [4.723, 9.827, 2.767]], "Zr": [[1.899, 8.875, 1.04], [7.32, 5.938, 0.127], [7.178, 7.191, 3.874], [4.898, 4.636, 8.506], [1.208, 6.925, 4.477], [9.375, 9.629, 3.748], [4.409, 10.322, 8.72], [3.254, 4.513, 5.47], [0.488, 9.303, 6.488], [7.915, 3.182, 8.035], [7.301, 9.562, 6.551], [10.147, 6.818, 1.549], [5.524, 2.609, 0.154], [10.05, 4.606, 5.601], [9.748, 8.167, 9.335], [2.776, 1.51, 0.791]]}}, "structure_relaxed_by_dft": {"cubic_cell_side_angstrom": 10.682, "positions_angstrom": {"Hf": [[2.398, 4.895, 0.01], [8.268, 1.709, 2.275], [4.278, 7.792, 5.9], [2.465, 7.525, 8.867], [9.958, 4.16, 10.605], [6.721, 3.944, 4.795], [1.689, 2.934, 7.826], [9.567, 1.453, 5.907]], "O": [[9.698, 2.33, 9.743], [5.575, 5.474, 4.073], [8.892, 0.912, 4.003], [6.361, 10.004, 9.114], [0.647, 7.614, 8.02], [3.616, 8.063, 1.957], [9.301, 10.055, 5.967], [7.098, 1.338, 0.579], [0.618, 10.176, 4.179], [3.011, 10.425, 1.902], [2.331, 4.248, 3.572], [2.337, 2.546, 5.638], [8.976, 10.227, 9.934], [6.109, 2.726, 8.773], [2.238, 8.308, 5.772], [6.467, 7.449, 6.06], [0.609, 5.142, 1.316], [10.627, 2.843, 4.442], [10.337, 7.841, 5.201], [8.443, 10.272, 1.892], [1.599, 1.767, 2.859], [10.551, 3.082, 7.015], [6.231, 6.738, 1.96], [0.834, 0.684, 6.341], [3.538, 5.89, 9.248], [8.333, 8.091, 7.741], [5.751, 9.674, 1.358], [5.77, 4.605, 10.661], [4.279, 0.89, 10.18], [3.976, 8.373, 7.849], [10.522, 8.534, 0.525], [6.492, 6.305, 8.787], [8.787, 1.174, 7.751], [8.796, 7.688, 2.882], [7.119, 3.056, 3.11], [1.572, 3.158, 0.917], [3.407, 0.075, 4.571], [1.354, 5.253, 5.894], [10.542, 5.342, 3.697], [4.236, 2.22, 1.698], [4.285, 5.94, 6.628], [6.56, 4.528, 6.988], [2.796, 9.285, 9.871], [3.42, 3.818, 7.401], [0.813, 0.218, 0.559], [5.303, 9.681, 6.227], [3.308, 6.509, 4.32], [5.663, 0.431, 3.717], [8.045, 5.652, 5.033], [4.998, 2.916, 5.227], [7.741, 8.078, 0.0], [3.629, 3.397, 9.95], [6.84, 0.928, 6.137], [1.625, 1.455, 9.141], [0.972, 4.301, 9.263], [9.684, 6.333, 10.141], [1.008, 7.711, 2.641], [1.867, 6.996, 0.042], [8.626, 5.295, 1.395], [7.563, 9.066, 4.588], [0.172, 9.895, 8.424], [8.346, 3.157, 5.87], [5.13, 8.264, 3.914], [9.187, 5.433, 7.341], [4.02, 0.954, 7.228], [3.665, 5.273, 1.562], [9.756, 2.899, 1.705], [8.182, 4.312, 9.663]], "Ta": [[1.776, 1.039, 4.577], [4.431, 6.481, 2.648], [0.771, 3.635, 2.771], [5.048, 0.961, 5.594], [10.581, 0.659, 9.649], [7.518, 6.269, 7.194], [7.323, 9.936, 0.207], [4.614, 9.845, 2.806]], "Zr": [[1.837, 8.867, 1.025], [7.238, 5.949, 0.12], [7.134, 7.174, 3.914], [4.942, 4.618, 8.505], [1.237, 6.841, 4.457], [9.346, 9.568, 3.738], [4.397, 10.279, 8.671], [3.332, 4.466, 5.413], [0.506, 9.221, 6.458], [7.965, 2.983, 8.129], [7.329, 9.575, 6.589], [10.09, 6.802, 1.571], [5.438, 2.572, 0.188], [10.036, 4.59, 5.633], [9.718, 8.179, 9.328], [2.668, 1.481, 0.71]]}}, "run_times": ["melt and quench on the learned potential PET-MAD-S 1.6 (with VASP's single points, to correct its pressure), 6 runs (99 to 100 atoms): 6,389 to 7,839 s each on 4 vCPUs (AMD EPYC).", "r²SCAN+rVV10 relaxation in VASP, 6 runs (99 to 100 atoms): 456 to 2,098 s each on 16 vCPUs (AMD EPYC).", "r²SCAN response to a field in VASP, 4 runs (99 to 100 atoms): 1,961 to 2,355 s each on 16 vCPUs (AMD EPYC).", "r²SCAN+rVV10 force constants in VASP, 4 runs (99 to 100 atoms): 491 to 832 s each on 16 vCPUs (AMD EPYC, Intel Xeon).", "r²SCAN+rVV10 elastic constants in VASP, with no result: 1,057 s on 16 vCPUs (AMD EPYC).", "HSE06 levels in VASP, 4 runs (99 to 100 atoms): 148 to 359 s each on 16 vCPUs (AMD EPYC).", "r²SCAN optical spectrum in VASP, 4 runs (99 to 100 atoms): 478 to 1,017 s each on 16 vCPUs (AMD EPYC).", "r²SCAN+rVV10 elastic constants in VASP, 5 runs (99 to 100 atoms): 684 to 1,179 s each on 16 vCPUs (AMD EPYC, Intel Xeon)."]}